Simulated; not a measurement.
{"fragment": "(CH3)3CN", "formula": "C4H9N", "covered_by": "O*, 12 in the cell, or 10.7 a nm²", "face": "Mo(110)", "about": "Part of a network of reactions for the thermal atomic layer deposition of Mo on itself. The slab was cut from the crystal at rev-vdW-DF2's lattice (a = 3.149 Å), and is 6.7 Å thick, with its lowest 50% of atoms held. In rev-vdW-DF2's tests of this slab with Cl, CO and an adatom, a finer k-mesh than the energies' moved an energy of adsorption by up to 0.03 eV (1.5%), a wider cell (where the site was the same) by 0.02 eV (0.8%), and more held layers by 0.02 eV (0.9%), where the percentages are of those energies' mean size. ", "method": "Plane-wave PAW DFT in our DFT code. rev-vdW-DF2 made the structures and vibrations, from starts that learned potentials proposed, and r²SCAN+rVV10, optB88-vdW and RPBE are single points on those structures. optB88-vdW is close kin to rev-vdW-DF2, so their agreement shows little. RPBE has no dispersion, so it binds large fragments too weakly, to the slab and to each other. A star marks what is adsorbed. Energies are electronic, with no zero-point energy unless they say so. PET-MAD ran with D3 dispersion. The slab is Mo64, with its lowest 32 atoms held, in a cell of 1.12 nm² by 25 Å, with a dipole correction. Its k-mesh is 2×2 shifted for structures and 3×3 for energies, which are extrapolated from a Gaussian smearing of 0.2 eV. Each energy had a search for lower electronic states. rev-vdW-DF2's also tested for a magnet, and the other methods have spin only where it found one. In a bond or a structure the slab's atoms are marked (s) and the layer's (l), and z is from the slab's highest atom under the layer alone. Atoms count as bonded within 1.22 times the sum of their covalent radii plus 0.1 Å, and hollows of different stacking aren't told apart. Wavenumbers are with the slab held still, so by the reduced mass the stretch of a bond to one of its atoms is too low, by up to about half where that atom is much the lighter. The layer is held still too, so the stretch of a heavy atom's bond to one of its light atoms can be several times too low. The layer's copies are spectators, and whatever the equation names is added to them. Every structure has that same count, which stay whole on the slab but are arranged anew, and its energy is taken against the layer alone, as its own search arranged it, which needn't be the lowest way. What is added can squeeze the spectators into the rest of a small cell, which can cost more than on a wide face at this coverage. Only a metal atom that is added, bare or in a complex, may bond to spectators, and not if one of its ligands is their like. Any other bond to one counts as another species, and so as another step. Whether such a layer would form, or last at a process's temperature, isn't tested here.", "the_layer_alone_in_rev-vdW-DF2": {"copies_by_their_bonds": {"O to 3 Mo": 11, "O to 4 Mo": 1}}, "known_errors": ["Against 9 binding energies of H, O and small molecules on Ru, Rh and Ir, derived from measurements, the mean absolute error was 0.33 eV (29% of the mean size) in rev-vdW-DF2, 0.49 (43%) in r²SCAN+rVV10, 0.33 (29%) in optB88-vdW and 0.29 (25%) in RPBE. In rev-vdW-DF2, all of them were too strong. RPBE's error is mostly that of NH₃ and two alkanes, which it binds too weakly or not at all. In rev-vdW-DF2, 7 differences between them of over 0.2 eV (0.61 on average) were 25% off, and 100% had the right sign. So rev-vdW-DF2 missed our pass mark (0.2 eV and 25%, with differences under 50% off and 85% right in sign). Trends between faces are barely tested. No measured case had a halogen, a precursor or a large ligand, or was on Mo or a compound.", "That check is of clean faces. Among spectators only two values were checked, water's binding among O on Ru and CO's barrier to burning among O on Rh (with 0.44 of a layer, against the measured 0.5), and the mean absolute error was 0.18 eV (20% of the mean size) in rev-vdW-DF2, 0.33 (37%) in r²SCAN+rVV10, 0.18 (21%) in optB88-vdW and 0.27 (30%) in RPBE. These are too few for a pass.", "A lower arrangement may exist. A fragment that is no step's reactant has seldom had such a start.", "Of 161 random states and tops on covered faces, a search twice as long from another seed found one lower by over 0.1 eV for 29 (18%), by 1.12 eV at most, and only a higher one for 25. It found one for 1 of the 2 that had none.", "In 14 random cases with no spin in the narrower cells, VASP's r²SCAN+rVV10 gave the saddles' heights over their two ends within 0.008 eV of this program's on average (1.0% of their mean size), and 0.04 eV at worst."], "search": "The learned potential PET-MAD relaxed 56 starts, and then 32 changes to the lowest. Some were set aside, as it broke up (5 starts); it bonded to a spectator (2 starts). Another learned potential relaxed the lowest again. DFT relaxed 5 of the proposed structures.", "reaction": "4 CH4(g) + NH3(g) → (CH3)3CN* + 5 H2(g)", "its_energy_eV": {"covered": {"rev-vdW-DF2": 0.78, "r²SCAN+rVV10": 1.0, "optB88-vdW": 0.68, "RPBE": 2.83, "range": "2.15 eV, 163% of their mean size (0.32 eV without RPBE)", "signs": "agree"}, "clean": {"rev-vdW-DF2": 0.67, "r²SCAN+rVV10": 0.88, "optB88-vdW": 0.58, "RPBE": 2.51}}, "rise_from_the_clean_face_eV": {"rev-vdW-DF2": 0.1, "r²SCAN+rVV10": 0.11, "optB88-vdW": 0.1, "RPBE": 0.32, "range": "0.22 eV, 140% of their mean size (0.01 eV without RPBE)", "signs": "agree"}, "in_rev-vdW-DF2": {"bonded": "N to 4 Mo", "bonded_on_the_clean_face": "N to 3 Mo", "bonds_to_the_slab_Å": {"N14–Mo(s)": [2.09, 2.1, 2.36, 2.55]}, "own_bonds_Å": {"C1–C5": 1.53, "C5–C6": 1.53, "C5–C10": 1.53, "C5–N14": 1.53}, "bader_charge_e": -0.74, "bader_charges_e": {"C1": 0.0, "C5": 0.29, "C6": 0.0, "C10": 0.01, "N14": -1.19}, "work_function_eV": {"the_layer_alone": 5.94, "with_it": 5.44}, "wavenumbers_cm-1": "63 80 118 173 221 246 257 296 311 365 378 466 494 563 744 814 901 906 937 1011 1014 1134 1203 1203 1346 1350 1379 1425 1431 1434 1452 1453 1465 2945 2948 2955 3008 3014 3020 3034 3036 3040", "to_the_nearest_spectators_Å": ["H3–O(l) 2.30", "H9–O(l) 2.32", "H12–O(l) 2.40"], "structure_Å": "C1 0.00 0.00 3.12; H2 0.85 -0.51 2.64; H3 0.05 1.08 2.90; H4 0.10 -0.13 4.21; C5 -1.34 -0.60 2.67; C6 -1.39 -2.08 3.08; H7 -1.29 -2.15 4.18; H8 -0.55 -2.65 2.65; H9 -2.34 -2.55 2.81; C10 -2.49 0.15 3.33; H11 -2.38 0.08 4.43; H12 -3.47 -0.28 3.06; H13 -2.48 1.22 3.06; N14 -1.47 -0.49 1.15; Mo(s) -0.63 0.95 -0.12; Mo(s) 0.10 -1.61 -0.22; Mo(s) -3.33 0.81 -0.01; Mo(s) -2.54 -1.76 -0.13; O(l) -0.10 2.49 1.09; O(l) -3.92 -2.60 1.12; O(l) -4.83 0.00 1.10"}, "run_times": ["a search for a fragment's layers with the learned potential PET-MAD (89 atoms): 1,288 s on 16 vCPUs (AMD EPYC).", "anneals by molecular dynamics, and relaxations with a learned potential, and not DFT (76 atoms): 125 s on one shared H100.", "relaxations with a learned potential, and not DFT, 2 runs (76 to 90 atoms): 2 s each on one shared H100.", "rev-vdW-DF2 relaxation of a slab in our DFT code, 10 runs (76 to 90 atoms): 40 to 643 s each on 16 vCPUs (AMD EPYC, Intel Xeon).", "rev-vdW-DF2 single point on a slab in our DFT code, with a search for lower electronic states, 4 runs (76 to 90 atoms): 20 to 381 s each on 16 vCPUs (AMD EPYC).", "a search for a fragment's poses with the learned potential PET-MAD (78 atoms): 202 s on 16 vCPUs (AMD EPYC).", "a search for a fragment's poses among spectators with the learned potential PET-MAD (90 atoms): 455 s on 16 vCPUs (Intel Xeon).", "r²SCAN+rVV10 single point on a slab in our DFT code, with a search for lower electronic states, 2 runs (76 to 90 atoms): 150 to 249 s each on 16 vCPUs (AMD EPYC).", "optB88-vdW single point on a slab in our DFT code, with a search for lower electronic states, 2 runs (76 to 90 atoms): 66 to 68 s each on 16 vCPUs (AMD EPYC).", "RPBE single point on a slab in our DFT code, with a search for lower electronic states, 2 runs (76 to 90 atoms): 35 to 52 s each on 16 vCPUs (AMD EPYC).", "rev-vdW-DF2 force constants of an adsorbate by finite differences in our DFT code, 3 runs (90 atoms): 488 to 2,477 s each on 16 vCPUs (AMD EPYC, Intel Xeon)."]}